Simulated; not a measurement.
{"formula": "Na2MgMnF6", "space_group": "P2_1/c", "property": "magnetic ground state among collinear orders", "method": {"name": "r²SCAN+U (U = 1.7 eV on Mn)", "program": "dft", "known_error": "On oxides and halides with a U in our tests, it told rightly whether a magnet has a net moment or is an antiferromagnet in 158 of 184, missed measured ordered moments by 0.3 μB on average, and gave an order to 10 of 11 that really have none. Its competing phases and elements may have used any of our builds. Put on one zero, their energies agreed within 0.13 meV per atom in nine of ten, but about one magnetic run in fifty ended in another state."}, "notes": ["The moments are spins alone, and a site's is that within a sphere whose radius is about 0.4 of its atom's shortest bond.", "In our tests on five chlorides and bromides, the gap in r²SCAN with a U was up to 1.5 eV too narrow. We have tested no fluoride, whose gap may be several eV too narrow."], "caution": "Some of these results are doubtful; see the notes after them.", "values": {"magnetic_order": "ferromagnetic", "kind_of_order_is_decided_in_this_method": false, "net_moment_μB_per_formula_unit": 5.0, "magnetisation_T": 0.49, "site_moments_μB": {"Mn": 4.25}, "list_of_orders": [{"order": "parallel spins", "energy_meV_per_magnetic_atom": 0}, {"order": "spins opposed in none of the Mn–Mn pairs at 5.41 Å, half at 5.51 Å and all at 5.63 Å", "energy_meV_per_magnetic_atom": 0.0}, {"order": "spins opposed in all of the Mn–Mn pairs at 5.41 Å, half at 5.51 Å and all at 5.63 Å", "energy_meV_per_magnetic_atom": 0.0}, {"order": "spins opposed in none of the Mn–Mn pairs at 5.41 Å, half at 5.51 Å and none at 5.63 Å", "energy_meV_per_magnetic_atom": 0.1}]}, "structure": {"cell": {"a": 5.408, "b": 5.627, "c": 9.477, "beta": 124.69}, "sites": [["Na", "4e", 0.2333, 0.0584, 0.7505], ["Mg", "2a", 0, 0, 0], ["Mn", "2d", 0.5, 0, 0.5], ["F", "4e", 0.1251, 0.2075, 0.439], ["F", "4e", 0.2397, 0.6915, 0.4437], ["F", "4e", 0.3524, 0.0444, 0.2411]], "relaxed_in": "r²SCAN+U (U = 1.7 eV on Mn)", "starting_structure": "a calculated one from the Alexandria database"}, "ground_state": {"method": "r²SCAN+U", "program": "dft", "energy_above_hull_meV_per_atom": 4}, "notes_on_the_results": {"notes": ["By their coarse meshes of k-points, the list's energies can be several meV off.", "The lowest orders that were compared lie within 1 meV per magnetic atom of each other, so in this method the crystal would order only below about 10 K, if at all, unless other pairs of spins couple more strongly.", "The magnetic order is undecided, since the lowest states are too close to rank with confidence. One of them has opposed spins and no net moment, and the values are for another.", "This is the lowest state found from eight collinear starts. The list's distances and energies, per Mn, are from rougher runs with fewer k-points, on the structure relaxed from parallel spins. With the full k-points, and relaxed only where that promised a gain, the best other state lies within 0.1 meV per Mn of it. The gap depends on the order: in r²SCAN+U and on the same k-points, another state, with opposed spins and no net moment, has a gap that is 0.24 eV wider. The list leaves out further states, from +0.1 up."]}}